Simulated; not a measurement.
{"formula": "HgCdSeS", "space_group": "R3m", "property": "point defect", "of": {"defect": "Se vacancy"}, "method": {"name": "DD-RSH-CAM supercell at one k-point, with the atoms held where r²SCAN+rVV10 left them after a search in PBEsol, and corrected for its size", "program": "VASP 6.6.1, with our DFT code for the band gap and the permittivities, and pydefect 0.10.1 for the correction", "known_error": "Seven anion vacancies' levels were 0.2 eV from measured ones on average."}, "notes": ["Those differ slightly, which adds to the error of any difference between the runs, and can by itself fail a check.", "Charges from +2 to 0 were calculated, in a supercell of 48 atoms whose images lie 11.2 Å apart. There, at one mean-value k-point, away from Γ, VASP relaxed seven defect structures with PBEsol, and then, with r²SCAN+rVV10, the best at each charge that the defect held. A relaxation stops, often at its first step in the second functional, once it is predicted to gain under 4 meV more in the first or 8 meV in the second, and that gain is counted. One that runs out of steps may have up to 50 meV left. The size correction (after Kumagai and Oba) uses a static permittivity of 13.1 to 15.6 by axis, from our DFT code's perturbation theory with r²SCAN. That functional gives this crystal a direct gap of only 0.21 eV, so the permittivity is a rough one, from a coarse k-mesh that avoids the points of high symmetry.", "Only the nearest neighbours are listed, so longer bonds may be left out.", "The remaining notes are on the crystal's structure and ground state.", "The ground state's two gaps alone don't show whether spin–orbit coupling has inverted the bands."], "caution": "Some of these results are doubtful; see the notes after them.", "structure": {"cell": {"a": 4.239, "c": 20.782}, "sites": [["Hg", "3a", 0, 0, 0], ["Cd", "3a", 0, 0, 0.4917], ["Se", "3a", 0, 0, 0.6192], ["S", "3a", 0, 0, 0.1227]], "relaxed_in": "r²SCAN+rVV10", "starting_structure": "a calculated one from the Alexandria database"}, "values": {"host_band_gap_eV": 0.91, "stable_charges": [2, 0], "further_charges_may_be_stable": true, "transition_levels": [{"charges": "+2/0", "above_valence_band_eV": 0.78, "below_conduction_band_eV": 0.13}]}, "ground_state": {"method": "r²SCAN+rVV10", "program": "our DFT code", "energy_above_hull_meV_per_atom": 37, "magnetic_order": "none"}, "notes_on_the_results": {"notes": ["VASP then ran DD-RSH-CAM on three of the defect's structures and on the perfect cell, with the atoms held. Those are the states that were stable in r²SCAN or might become so, and the hybrid hasn't tested any other charge. The valence-band top is the perfect cell's highest level, moved by r²SCAN's step from its k-point to the true top, and the gap of 0.9 eV is DD-RSH-CAM's by our DFT code. These values leave out spin–orbit coupling, which narrows the ground state's gap by 0.08 eV. DD-RSH-CAM's share of exact exchange falls from 100% at short range to 11% at long range, which is the inverse of the crystal's electronic permittivity, and is half way between at 0.4 Å.", "As the Fermi level rises through the gap, the defect's charge goes from +2 to 0. (+2/0) lies 0.78 eV above the valence-band top and 0.13 eV below the conduction-band bottom. It takes more than one electron at once (negative U), and there the charge +1 lies 0.12 eV higher by a hydrogen-like estimate. No negative state was found to be stable in the gap.", "Counting from the valence-band top, the study from r²SCAN+rVV10's energies, in HSE06's gap of 0.7 eV, has (+2/0) at 0.38 eV. That puts (+2/0) 0.31 eV below HSE06's conduction-band bottom.", "At a charge of +2, its 3 nearest Hg (at first 2.64 Å away) move about 0.55 Å outwards, and its nearest Cd (at first 2.65 Å away) moves about 0.65 Å outwards. At a charge of 0, one Hg atom nearby moves 1.0 Å towards the site, and then has 1 Hg at 2.67 Å, 1 S at 2.76 Å and 2 Se at 2.77 to 2.84 Å, while 2 other Hg atoms move 0.5 to 0.8 Å.", "No run was made at a negative charge, since the search stops where PBEsol shows no level of the defect's own for more electrons, so such a state isn't ruled out.", "The remaining notes are on the crystal's structure and ground state.", "In r²SCAN+rVV10, a gap as narrow as this crystal's is often half the real one, or less."]}, "run_times": {"this_property": ["Our DFT code, r²SCAN DFPT permittivity and Born charges with their ground state (4 atoms, 392 k-points, 1,568-point k-mesh for the density and further k-points of its own for the field's response): 65 s on 16 vCPUs (AMD EPYC).", "Our DFT code, RPA@r²SCAN dielectric matrix at one q-point with its ground state (4 atoms, 4 k-points, 968 empty bands, 150 eV screening cutoff): 7 s on 16 vCPUs (AMD EPYC).", "Our DFT code, DD-RSH-CAM single point (4 atoms, 196 k-points): 60 s on 16 vCPUs (AMD EPYC).", "Our DFT code, DD-RSH-CAM's screened stand-in single point with band energies, 2 runs (4 atoms, 196 k-points): 56 s (bands at 1 k-point) and 91 s (bands at 3 k-points) on 16 vCPUs.", "Our DFT code, r²SCAN single point, 2 runs (4 atoms): 6 s (108 k-points) and 12 s (392 k-points) on 4 vCPUs (AMD EPYC).", "Our DFT code, r²SCAN single point with band energies, 4 runs (4 atoms, 242 k-points): from 7 s (bands at 12 k-points) to 20 s (bands at 150 k-points) on 4 vCPUs (AMD EPYC), summing to 45 s.", "Our DFT code, HSE06 single point with band energies, 2 runs (4 atoms, 196 k-points): 29 s (bands at 1 k-point) and 58 s (bands at 3 k-points) on 16 vCPUs (AMD EPYC).", "Our DFT code, r²SCAN single point with band energies (4 atoms, 196 k-points, bands at 4 k-points): 8 s on 4 vCPUs (Intel Xeon Platinum 8488C).", "Our DFT code, r²SCAN DFPT permittivity and Born charges with their ground state (4 atoms, 108 k-points): 4.6 min on 4 vCPUs (Intel Xeon Platinum 8259CL).", "Our DFT code, r²SCAN DFPT Γ-point phonons with their ground state (4 atoms, 108 k-points): 3.9 min on 4 vCPUs (Intel Xeon 6975P-C).", "pydefect, finite-size charge corrections, 8 runs: 2 to 4 s each on 4 vCPUs, summing to 23 s.", "Its runs, timed or not, include those on the perfect crystal, and the semilocal search for the defect's structures."]}}